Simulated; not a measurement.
{"formula": "YPd7Sn2", "space_group": "I4/mmm", "property": "optical response and colour of a metal", "method": {"name": "r²SCAN", "program": "dft", "known_error": "In our tests on 21 metals, its reflectance near 633 nm missed the measured one by 4 percentage points in the median, but by 19 to 28 in copper, TiN and AuAl₂, and in an earlier test by 38 in VN."}, "notes": ["The spectrum is that of independent particles, without local fields or spin–orbit coupling. The free electrons' damping isn't calculated, but taken as 0.1 eV. The transitions between bands are smeared by 0.1 eV, and their lifetimes, which would smooth peaks and dips, are left out.", "A reflectance is a flat surface's at normal incidence, and the colour is that of its mirror reflection in daylight. They and ε are means over polarisations. The film is free-standing and has that mean ε, and the sunlight is AM1.5G. The sphere is far smaller than the wavelength, and a value for a range is a mean over photon energy.", "The lowest plasmon is taken as the first energy at which ε₁ rises through zero with an ε₂ under 2, or under 5 if that zero is sharp."], "structure": {"cell": {"a": 4.096, "c": 21.932}, "sites": [["Y", "2a", 0, 0, 0], ["Pd", "2b", 0, 0, 0.5], ["Pd", "4d", 0, 0.5, 0.25], ["Pd", "8g", 0, 0.5, 0.0941], ["Sn", "4e", 0, 0, 0.3286]], "relaxed_in": "r²SCAN", "starting_structure": "a calculated one from the Alexandria database"}, "values": {"unscreened_plasma_energy_of_free_electrons_eV": 4.44, "least_unscreened_plasma_energy_over_polarisations_eV": 4.38, "polarisation_of_plasmon_and_onset": "none, as they are those of the mean ε", "lowest_plasmon_eV": null, "interband_onset_eV": null, "reflectance_percent": {"450 nm": 53, "550 nm": 57, "633 nm": 58, "650 nm": 57}, "permittivity_at_633_nm": {"ε1": -0.18, "ε2": 27}, "interband_ε2": {"0.5 eV": 46, "0.75 eV": 33, "1 eV": 20, "1.25 eV": 18, "1.5 eV": 19, "2 eV": 26, "3 eV": 13, "5 eV": 6.2}, "plasmonic_quality_−ε1/ε2_at_633_nm": 0.01, "colour_CIELAB": {"L*": 80, "a*": 2, "b*": 3, "C*": 4}, "sunlight_absorbed_by_an_opaque_piece_percent": 43, "daylight_through_a_10_nm_film_percent": 22, "width_of_hyperbolic_range_eV": 0.0, "absorption_of_a_small_sphere_in_water_um2_per_um3": {"400 to 700 nm": 15, "700 to 1350 nm": 6.2}, "mean_interband_ε2_from_800_to_2500_nm": 25}, "ground_state": {"method": "r²SCAN", "program": "dft", "energy_above_hull_meV_per_atom": 68, "magnetic_order": "none"}, "notes_on_the_results": {"notes": ["The free electrons' plasma energy is 4.44 eV (4.4 across c and 4.6 along c). The mean ε₁ first rises through zero at 1.22 eV, but with an ε₂ of 19 that is too damped to count as a plasmon. The mean ε has no plasmon up to 24 eV.", "Up to 8 eV, the mean ε₂ of the transitions between bands has a local peak of 26 at 1.9 eV. It is already over 1 at 0.3 eV, the lowest energy that is looked at, so no onset is given.", "At 633 nm, by axis, ε is 1.6 + 25i across c and −3.7 + 32i along c. Depending on the polarisation, it reflects 56% across c and 63% along c, a contrast of 7 points.", "The absorption of a small sphere of it in water has no strong, clear peak between 0.5 and 5 eV, but rises to 79 μm² per μm³ by 5 eV. The sphere's plasmon needs ε₁ near −3.5 and a small ε₂.", "From 7.79 eV to 8 eV, the highest that is looked at, ε₁ is negative for one polarisation and positive for another, and that is the widest of several such stretches. But to count as hyperbolic it has to be larger in size than ε₂ in both, and no such range is 0.05 eV wide. Within that stretch it comes nearest at 7.99 eV, where ε is 0.06 + 2.4i across c and −0.95 + 2.1i along c."]}, "run_times": {"this_property": ["r²SCAN single point with independent-particle optics (10 atoms, 324 k-points, 162-point k-mesh for the optics, 178 bands, k·p interpolation between the k-points): 3.1 min on 4 vCPUs (Intel Xeon)."]}}